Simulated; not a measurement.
{"formula": "Ba3Sr3Sb2N2", "space_group": "P6_3/mmc", "property": "point defect", "of": {"defect": "La on Ba's site"}, "method": {"name": "HSE06 supercell at one k-point, with the atoms held where r²SCAN+rVV10 left them after a search in PBEsol, and corrected for its size", "program": "VASP 6.6.1, with our DFT code for the band gap and the permittivities, and pydefect 0.10.1 for the correction"}, "notes": ["Charges from +1 to −1 were calculated, in a supercell of 60 atoms whose images lie 12.6 Å apart. There, at one mean-value k-point, away from Γ, VASP relaxed ten defect structures with PBEsol, and then, with r²SCAN+rVV10, the best at each charge that the defect held. A relaxation stops, often at its first step in the second functional, once it is predicted to gain under 4 meV more in the first or 8 meV in the second, and that gain is counted. One that runs out of steps may have up to 50 meV left. The size correction (after Kumagai and Oba) uses a static permittivity of 28 to 36 by axis.", "Only the nearest neighbours are listed, so longer bonds may be left out.", "A shallow level's depth isn't the hybrid's own, since the model takes its mass and permittivity from the study in r²SCAN.", "The remaining notes are on the crystal's structure and ground state.", "Without spin–orbit coupling, a narrow gap in r²SCAN+rVV10 of a compound of Sb, Te, Hg or Tl can be too wide as well as too narrow."], "caution": "Some of these results are doubtful; see the notes after them.", "values": {"host_band_gap_eV": 1.34, "stable_charges": [1, 0], "transition_levels": [{"charges": "+1/0", "above_valence_band_eV": 1.34, "below_conduction_band_eV": 0.0, "kind": "shallow donor"}]}, "structure": {"cell": {"a": 7.428, "c": 12.553}, "sites": [["Ba", "6h", 0.8277, 0.6554, 0.25], ["Sr", "6g", 0.5, 0, 0], ["Sb", "2a", 0, 0, 0], ["Sb", "2c", "1/3", "2/3", 0.25], ["N", "4f", "1/3", "2/3", 0.6147]], "relaxed_in": "r²SCAN+rVV10", "starting_structure": "a calculated one from the Materials Project"}, "ground_state": {"method": "r²SCAN+rVV10", "program": "our DFT code", "energy_above_hull_meV_per_atom": 12, "magnetic_order": "none"}, "notes_on_the_results": {"notes": ["VASP then ran HSE06 on two of the defect's structures and on the perfect cell, with the atoms held. Those are the states that were stable in r²SCAN or might become so, with any other spin that lay lowest in PBEsol but that neither of the two could hold, and the hybrid hasn't tested any other charge. The valence-band top is the perfect cell's highest level, moved by r²SCAN's step from its k-point to the true top, and the gap of 1.3 eV is HSE06's by our DFT code. These values leave out spin–orbit coupling, which narrows the ground state's gap by 0.06 eV.", "As the Fermi level rises through the gap, the defect's charge goes from +1 to 0. (+1/0) is shallow: no deeper state of its electron was found, and a hydrogen-like model with a calculated band mass of 0.46 free-electron masses binds it by under 0.01 eV. No negative state was found to be stable in the gap.", "Counting from the valence-band top, the study from r²SCAN+rVV10's energies, in the same gap, has (+1/0) shallow, under 0.01 eV from the conduction-band bottom by a hydrogen-like model.", "At a charge of +1, it has 2 N at 2.28 Å and 2 Sb at 3.64 Å, where Ba had 2 N at 2.68 Å and 2 Sb at 3.71 Å, and lies 0.3 Å off the site.", "In HSE06 some of the charge is in a band at a charge of 0, so that state is left out.", "Where La has a partly filled d or f shell, its levels are less sure, since its structures and spins come from semilocal functionals, and a hybrid too can misplace such a shell. At a charge of −1 the extra electrons spread widely from each of the search's usual starting structures that settled in PBEsol, whose conduction band lies too low. So four distorted starting structures were relaxed again at a k-point where that band lies 0.37 eV higher. None gave a settled structure with those electrons localised in the gap. A DX centre isn't ruled out.", "These further numbers aren't settled. A state at a charge of 0 isn't counted, since some of the charge is in a band. If it is counted, then by HSE06's own states, at +1 and 0, (+1/0) lies 0.03 eV inside the conduction band. The energy of so spread an electron depends on the cell. At its one k-point, the perfect crystal's lowest empty level lies 0.19 eV above the conduction-band bottom, and the electron gains up to 0.07 eV by exchange with itself."], "on_the_method": {"known_error": "Twenty donors' levels were 0.13 eV from measured ones on average, but the eight deeper than 0.1 eV were 0.3 off and the worst 1.2."}}, "run_times": {"this_property": ["Our DFT code, r²SCAN single point, 2 runs (20 atoms): 14 s (18 k-points) and 14 s (75 k-points) on 4 vCPUs (Intel Xeon 6975P-C).", "Our DFT code, r²SCAN single point with band energies, 2 runs (20 atoms, 75 k-points): 14 s (bands at 3 k-points) and 87 s (bands at 48 k-points) on 4 vCPUs (Intel Xeon).", "Our DFT code, HSE06 single point with band energies (20 atoms, 48 k-points, bands at 2 k-points): 4.2 min on 32 vCPUs (Intel Xeon).", "Our DFT code, r²SCAN single point with band energies (20 atoms, 48 k-points, bands at 4 k-points): 29 s on 4 vCPUs (Intel Xeon).", "Our DFT code, r²SCAN DFPT Γ-point phonons, permittivity and Born charges with their ground state (20 atoms, 75 k-points, further k-points of its own for the field's response): 6.2 min on 16 vCPUs (Intel Xeon).", "pydefect, finite-size charge corrections, 10 runs: 2 to 3 s each on 4 vCPUs, summing to 25 s.", "Its runs, timed or not, include those on the perfect crystal, and the semilocal search for the defect's structures."]}}